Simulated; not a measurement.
{"formula": "NaAgCaBr4", "space_group": "Imma", "property": "effective masses", "method": {"name": "r²SCAN+rVV10 without spin–orbit coupling or phonons, as the bare bands' conductivity masses, averaged over each edge's carriers at 300 K", "program": "The DFT code and BoltzTraP2 26.3.1", "known_error": "In our tests against HSE06 with spin–orbit coupling, r²SCAN's mean masses were 8% off for the electrons of 12 semiconductors and 13% off for the holes of nine, which were mostly too light."}, "notes": ["A carrier's mass is the harmonic mean over directions.", "The distance to the next band is the least at one k-point, among the states within 0.1 eV of the edge.", "The remaining notes are on the crystal's structure and ground state.", "r²SCAN+rVV10 puts Cu's and Ag's filled d levels too high, so such a compound's gap is typically 1 to 2 eV too narrow, and can close."], "structure": {"cell": {"a": 8.24, "b": 8.597, "c": 11.802}, "sites": [["Na", "4c", 0.25, 0.25, 0.25], ["Ag", "4e", 0, 0.25, 0.6448], ["Ca", "4a", 0, 0, 0], ["Br", "8h", 0, 0.0156, 0.2418], ["Br", "8i", 0.2385, 0.25, 0]], "relaxed_in": "r²SCAN+rVV10", "starting_structure": "a calculated one from the Alexandria database"}, "values": {"electron_mass_mₑ": 0.34, "electron_density_of_states_mass_mₑ": 0.33, "effective_density_of_conduction_states_at_300_K_per_cm3": 4.9e+18, "conduction_bottom_at": "Γ", "distance_to_the_next_conduction_band_eV": 0.99, "hole_mass_mₑ": 2.1, "hole_masses_by_direction_mₑ": {"along b": 1.7, "along c": 2.1, "along a": 2.7}, "hole_density_of_states_mass_mₑ": 2.6, "effective_density_of_valence_states_at_300_K_per_cm3": 1.1e+20, "valence_top_at": "Γ", "distance_to_the_next_valence_band_eV": 0.0}, "ground_state": {"method": "r²SCAN+rVV10", "program": "dft", "energy_above_hull_meV_per_atom": 26, "magnetic_order": "none"}, "run_times": {"this_property": ["r²SCAN+rVV10 single point with band energies, 6 runs (14 atoms, 3×3×3 k-mesh): from 9 s (bands at 27 k-points) to 30 s (bands at 320 k-points) on 16 vCPUs, summing to 96 s.", "BoltzTraP2, band interpolation and Boltzmann transport (14 atoms, 7 bands, 409 irreducible k-points): 14 s on 4 vCPUs (AMD EPYC).", "Together these used 27 vCPU-minutes."]}}